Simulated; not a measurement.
{"formula": "Li2CN2", "space_group": "I4/mmm", "property": "orbital make-up of the electronic states", "method": {"name": "r²SCAN, with Löwdin's projections of the states", "program": "our DFT code", "known_error": "In our tests on 61 crystals, our DFT code and VASP agreed within 0.05 eV on a centre and 1 point on a share nine times in ten, but another choice of orbitals often changes a share by 10 to 60% of itself, and typically moves a centre by 0.1 eV, or by 0.3 for an early metal's d and 0.7 for a metal's p."}, "notes": ["Our DFT code projects the states on free atoms' orbitals, made orthogonal by Löwdin's method, and our own script averages over energy, so counts and shares are approximate.", "A shell's centre is the mean energy of the middle 80% of its filled states, over all its element's atoms, and its marks are the means around their 10% and 90% points. Its count includes its share of the bonds, so a formally empty shell has one too.", "What a shell has below the lowest energy that is counted, as in the 2s bands of N, O and F, is left out, so its count can be short.", "Energies are from the valence-band top, and states are counted down to −12 eV. A shell may have gaps between its marks, so its centre is a mean and needn't be a level. Weight in a distant band can pull a mark far out, and the centre too.", "The shares of the highest filled and the lowest empty state are means over any states that are degenerate with them. Those within 0.3 eV can differ, since a flatter band nearby can outweigh that state.", "The remaining notes are on the crystal's structure and ground state.", "The gap in r²SCAN is typically 20 to 30% too narrow, by our tests."], "caution": "Some of these results are doubtful; see the notes after them.", "values": {"filled_shells": {"C 2p": {"electrons_per_atom": 1.9, "centre_eV": -4.63, "lower_mark_eV": -5.2, "upper_mark_eV": -4.2}, "N 2p": {"electrons_per_atom": 4.2, "centre_eV": -3.02, "lower_mark_eV": -5.7, "upper_mark_eV": -0.6}}, "shares_within_0.3_eV_of_the_valence_band_top_percent": {"N 2p": 98, "the rest": 2}, "shares_within_0.3_eV_of_the_conduction_band_bottom_percent": {"N 2p": 2, "C 2p": 1, "the rest": 97}, "shares_of_the_highest_filled_state_percent": {"N 2p": 99, "the rest": 1}, "shares_of_the_lowest_empty_state_percent": {"N 2p": 1, "the rest": 99}}, "structure": {"cell": {"a": 3.656, "c": 8.705}, "sites": [["Li", "4d", 0, 0.5, 0.25], ["C", "2a", 0, 0, 0], ["N", "4e", 0, 0, 0.141]], "relaxed_in": "r²SCAN", "starting_structure": "a measured one from the Crystallography Open Database"}, "ground_state": {"method": "r²SCAN", "program": "our DFT code", "energy_above_hull_meV_per_atom": 0, "magnetic_order": "none"}, "notes_on_the_results": {"notes": ["The rest of the states lies in shells that aren't named, such as most elements' outer s, or in no orbital, as between the atoms. At the conduction-band bottom it is so large that the named shells are a poor description. Most metals' empty p shells aren't projected on, so their neighbours' counts and shares take in part of that weight.", "The remaining notes are on the crystal's structure and ground state.", "Learned potentials relaxed some other structures of this formula and put them higher, and DFT didn't calculate them, so one may still be lower."]}, "run_times": {"this_property": ["Our DFT code, r²SCAN single point with density of states (5 atoms, 8×8×8 k-mesh, 17×17×17 k-mesh for the density of states): 7 s on 4 vCPUs (AMD EPYC)."]}}